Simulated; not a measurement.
{"material": "amorphous Si₈₈B₁₂ oxynitride with 80% N", "family": "silicate glasses and oxynitrides", "design": {"base": "Si", "second": "B", "second_percent": 12, "third": null, "third_percent": 0, "fourth": null, "fourth_percent": 0, "nitrogen": 80}, "nominal_atomic_percent": {"B": 5.03, "N": 46.47, "O": 11.62, "Si": 36.89}, "method": "One cell of this glass, which learned potentials quenched from the melt and DFT then relaxed. One cell's values scatter about the glass's. Springs kept the hot anions from pairing. So fast a quench leaves more disorder than a real glass has, and the composition may really crystallise or unmix. VASP then calculated the cells in r²SCAN+rVV10 at one k-point, without spin. A cell counts as relaxed if no force is over 0.15 eV/Å. A learned potential proposes how the ions follow a strain or a field, and directions in which it slides are pinned. That can leave one cell's modulus a fifth too high. The moduli are Voigt's averages, an upper bound. Neighbours are counted within 1.32 times the cation's usual distance to its three nearest anions, and their means are over the cations. The mean bond length averages each kind of bond's median. The formation energy is from the elements' crystals and molecules, whose runs had their own cutoff and k-meshes, with no correction. The electrons' responses are plain r²SCAN's. The spectrum is of independent electrons on a finer mesh, with the empty bands raised by HSE06's shift. Tauc's line is fitted where α is 30,000 to 200,000 per cm, and no gap is given where it ends well below the cells' lowest transitions. The index is at 633 nm, from ε∞ in a finite field, with that spectrum's dispersion.", "check_against_measurements": {"summary": "Against measurements on dense films and bulk glasses of oxides and oxynitrides, this method's mean error, and its root-mean-square error in a change, were: density 1% low and 5% (45 cases); Young's modulus 18% low and 21% (29 cases); index 1% high and 3% (34 cases); dielectric constant κ 3% low and 37% (76 cases); Tauc gap 13% low and 23% (31 cases, and 1 with no value). Over amorphous materials of all sorts, they were 1% high and 2% for 50 bond lengths, and 1% high and 13% for 53 coordination numbers. No formation energy or thermal conductivity was compared.", "properties": {"density": {"bar": "met", "least_change_taken_as_resolved": "12%"}, "Young's modulus": {"bar": "missed, with an error in a change of 21% (23% among films), against a bar of 11% and 64% for predicting no change", "least_change_taken_as_resolved": "26%"}, "refractive index": {"bar": "missed, with an error in a change of 4.1% among films, against a bar of 3.5% and 19% for predicting no change", "least_change_taken_as_resolved": "7%"}, "dielectric constant κ": {"bar": "missed, with an error in a change of 37% (45% among films), against a bar of 15% and 90% for predicting no change", "least_change_taken_as_resolved": "45%"}, "Tauc gap": {"bar": "missed, with an error in a change of 23%, against a bar of 9% and 39% for predicting no change", "least_change_taken_as_resolved": "26%"}, "mean bond length": {"bar": "missed, with an error in a change of 2.7% among films, against a bar of 2% and 22% for predicting no change", "least_change_taken_as_resolved": "4%"}, "mean coordination number": {"bar": "missed, with an error in a change of 13% (15% among films), against a bar of 10% and 69% for predicting no change", "least_change_taken_as_resolved": "17%"}}}, "atoms_in_the_cell": {"B": 5, "N": 45, "O": 12, "Si": 36}, "density_g_per_cm3": 2.88, "youngs_modulus_gpa": 223.409, "mean_coordination": 3.927, "mean_bond_length_angstrom": 1.695, "formation_energy_ev_per_atom": -1.37, "static_dielectric_constant": 7.362, "refractive_index": 1.937, "tauc_gap_ev": 4.369, "bulk_modulus_gpa": 144.606, "shear_modulus_gpa": 89.903, "electronic_dielectric_constant": 3.65, "hse06_gap_between_levels_at_gamma_ev": 3.769, "failures": [], "structure_from_the_learned_potential": {"cubic_cell_side_angstrom": 10.298, "positions_angstrom": {"B": [[7.922, 8.577, 5.498], [9.521, 2.482, 9.432], [2.409, 5.734, 5.638], [8.243, 1.759, 7.444], [7.713, 9.669, 7.614]], "N": [[1.877, 1.738, 1.143], [8.651, 8.39, 2.252], [0.602, 8.234, 3.489], [6.324, 3.984, 9.851], [0.314, 6.553, 8.975], [4.047, 5.839, 5.214], [5.085, 0.761, 5.671], [4.017, 2.894, 0.387], [9.758, 5.583, 1.098], [6.191, 8.996, 1.059], [8.764, 7.492, 5.183], [7.695, 9.688, 4.609], [9.471, 5.278, 6.36], [0.452, 3.269, 2.671], [9.562, 3.88, 9.024], [8.027, 3.108, 7.039], [4.343, 0.792, 2.131], [7.272, 8.526, 6.841], [7.237, 2.22, 4.62], [3.359, 7.719, 3.407], [1.813, 4.491, 4.914], [0.15, 9.07, 0.321], [4.65, 1.788, 8.271], [1.566, 6.992, 5.366], [6.872, 5.101, 5.206], [2.545, 7.521, 8.897], [5.753, 3.285, 2.301], [8.101, 3.583, 2.075], [6.105, 0.961, 10.247], [5.406, 3.513, 6.356], [7.605, 0.636, 6.923], [2.363, 5.107, 7.143], [9.698, 1.598, 0.223], [7.007, 6.108, 1.521], [7.184, 0.793, 2.463], [9.913, 0.371, 2.632], [2.301, 5.277, 2.303], [4.309, 7.187, 0.891], [9.247, 5.749, 3.567], [1.878, 4.61, 9.94], [3.329, 9.936, 10.027], [5.371, 8.559, 8.819], [8.026, 9.593, 9.053], [5.746, 6.046, 7.572], [4.762, 8.269, 5.92]], "O": [[9.234, 1.546, 8.381], [3.219, 2.936, 3.242], [2.956, 2.395, 6.25], [1.708, 7.159, 1.041], [0.496, 2.953, 6.81], [3.189, 10.099, 7.365], [7.941, 6.047, 9.202], [5.823, 7.407, 3.379], [0.295, 9.488, 8.321], [2.004, 9.596, 2.096], [2.155, 1.933, 8.878], [2.651, 9.686, 4.957]], "Si": [[3.934, 9.789, 5.946], [4.508, 2.135, 6.605], [9.449, 5.489, 9.593], [1.895, 3.622, 6.356], [1.984, 3.973, 3.35], [2.382, 2.904, 10.188], [7.128, 2.423, 2.936], [0.02, 7.072, 4.574], [4.59, 7.283, 4.475], [1.909, 5.871, 8.582], [2.072, 8.309, 4.323], [0.873, 8.22, 9.266], [1.287, 5.567, 0.954], [5.302, 5.171, 6.075], [5.865, 0.306, 1.538], [9.543, 3.908, 7.226], [8.395, 5.833, 5.271], [9.512, 4.379, 2.485], [8.36, 9.915, 2.991], [3.289, 0.735, 8.668], [6.636, 5.242, 8.762], [5.779, 7.851, 7.301], [6.818, 0.676, 5.362], [9.624, 10.225, 9.547], [6.48, 9.593, 9.747], [3.869, 8.247, 9.732], [0.253, 1.719, 1.752], [6.998, 3.462, 5.733], [3.022, 6.86, 2.01], [6.723, 4.368, 1.325], [8.557, 6.753, 2.151], [4.239, 2.529, 2.072], [0.347, 9.164, 2.053], [2.885, 0.326, 1.268], [5.349, 2.407, 9.692], [5.836, 7.447, 1.709]]}}, "structure_relaxed_by_dft": {"cubic_cell_side_angstrom": 10.286, "positions_angstrom": {"B": [[7.906, 8.561, 5.486], [9.513, 2.484, 9.431], [2.397, 5.731, 5.633], [8.255, 1.734, 7.43], [7.71, 9.637, 7.601]], "N": [[1.879, 1.746, 1.152], [8.673, 8.381, 2.226], [0.61, 8.239, 3.474], [6.318, 3.972, 9.853], [0.312, 6.549, 8.968], [4.047, 5.807, 5.176], [5.092, 0.757, 5.663], [4.015, 2.882, 0.382], [9.726, 5.581, 1.091], [6.184, 8.982, 1.072], [8.756, 7.486, 5.176], [7.687, 9.67, 4.592], [9.473, 5.268, 6.377], [0.455, 3.269, 2.678], [9.551, 3.879, 9.022], [8.036, 3.08, 7.04], [4.332, 0.787, 2.137], [7.257, 8.5, 6.831], [7.247, 2.223, 4.622], [3.357, 7.727, 3.397], [1.801, 4.486, 4.918], [0.16, 9.087, 0.293], [4.641, 1.785, 8.262], [1.563, 6.989, 5.352], [6.876, 5.104, 5.223], [2.535, 7.518, 8.888], [5.749, 3.265, 2.291], [8.095, 3.588, 2.085], [6.098, 0.947, 10.241], [5.415, 3.503, 6.356], [7.623, 0.614, 6.904], [2.372, 5.101, 7.146], [9.685, 1.611, 0.234], [6.994, 6.1, 1.517], [7.18, 0.794, 2.464], [9.899, 0.371, 2.62], [2.27, 5.287, 2.306], [4.293, 7.175, 0.881], [9.256, 5.75, 3.57], [1.864, 4.602, 9.934], [3.319, 9.931, 10.016], [5.358, 8.547, 8.815], [8.014, 9.566, 9.038], [5.695, 6.043, 7.573], [4.742, 8.252, 5.909]], "O": [[9.245, 1.522, 8.38], [3.219, 2.954, 3.242], [2.962, 2.393, 6.234], [1.681, 7.17, 1.048], [0.51, 2.938, 6.819], [3.194, 10.083, 7.354], [7.919, 6.046, 9.174], [5.818, 7.382, 3.377], [0.297, 9.486, 8.28], [1.995, 9.582, 2.086], [2.144, 1.925, 8.871], [2.654, 9.698, 4.937]], "Si": [[3.934, 9.779, 5.933], [4.511, 2.128, 6.598], [9.423, 5.491, 9.568], [1.9, 3.617, 6.355], [1.976, 3.977, 3.354], [2.381, 2.9, 10.181], [7.124, 2.42, 2.941], [0.021, 7.084, 4.548], [4.578, 7.265, 4.466], [1.91, 5.866, 8.579], [2.07, 8.317, 4.315], [0.868, 8.222, 9.232], [1.266, 5.573, 0.949], [5.29, 5.158, 6.07], [5.858, 0.307, 1.548], [9.54, 3.888, 7.227], [8.4, 5.827, 5.296], [9.504, 4.377, 2.494], [8.354, 9.904, 2.98], [3.284, 0.734, 8.658], [6.583, 5.256, 8.779], [5.756, 7.836, 7.294], [6.824, 0.672, 5.353], [9.608, 10.236, 9.51], [6.473, 9.57, 9.744], [3.86, 8.246, 9.72], [0.254, 1.719, 1.755], [7.01, 3.461, 5.742], [3.006, 6.86, 2.009], [6.711, 4.356, 1.322], [8.547, 6.739, 2.141], [4.227, 2.523, 2.071], [0.338, 9.153, 2.033], [2.88, 0.328, 1.272], [5.35, 2.393, 9.683], [5.82, 7.432, 1.706]]}}, "run_times": ["melt and quench on the learned potential PET-MAD-S 1.6 (with VASP's single points, to correct its pressure), 6 runs (98 to 100 atoms): 10,245 to 10,602 s each on 4 vCPUs (AMD EPYC).", "r²SCAN+rVV10 relaxation in VASP, 6 runs (98 to 100 atoms): 248 to 352 s each on 16 vCPUs (AMD EPYC).", "r²SCAN response to a field in VASP, 4 runs (98 to 100 atoms): 665 to 1,272 s each on 16 vCPUs (AMD EPYC).", "r²SCAN+rVV10 force constants in VASP, 4 runs (98 to 100 atoms): 385 to 888 s each on 16 vCPUs (AMD EPYC).", "r²SCAN+rVV10 elastic constants in VASP, 6 runs (98 to 100 atoms): 385 to 816 s each on 16 vCPUs (AMD EPYC, Intel Xeon).", "HSE06 levels in VASP, 4 runs (98 to 100 atoms): 88 to 172 s each on 16 vCPUs (AMD EPYC).", "r²SCAN optical spectrum in VASP, 4 runs (98 to 100 atoms): 206 to 525 s each on 16 vCPUs (AMD EPYC, Intel Xeon)."]}